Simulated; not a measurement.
{"formula": "Ga3AlP4", "space_group": "I-42m", "property": "point defect", "of": {"defect": "Si on Ga's site", "site": ["Ga", "2a", 0, 0, 0]}, "method": {"name": "HSE06 supercell at one k-point, with the atoms held where r²SCAN left them after a search in PBEsol, and corrected for its size", "program": "VASP 6.6.1, with our DFT code for the band gap and the permittivities, and pydefect 0.10.1 for the correction", "known_error": "Twenty donors' levels were 0.13 eV from measured ones on average, but the eight deeper than 0.1 eV were 0.3 off and the worst 1.2."}, "notes": ["Only the nearest neighbours are listed, so longer bonds may be left out.", "A shallow level's depth isn't the hybrid's own, since the model takes its mass and permittivity from the study in r²SCAN.", "The remaining notes are on the crystal's structure and ground state.", "The gap in r²SCAN is typically 20 to 30% too narrow, by our tests."], "values": {"host_band_gap_eV": 2.29, "stable_charges": [1, 0], "transition_levels": [{"charges": "+1/0", "above_valence_band_eV": 2.24, "below_conduction_band_eV": 0.04, "kind": "shallow donor"}]}, "structure": {"cell": {"a": 5.459, "c": 10.918}, "sites": [["Ga", "2a", 0, 0, 0], ["Ga", "4d", 0, 0.5, 0.25], ["Al", "2b", 0, 0, 0.5], ["P", "8i", 0.2503, 0.2503, 0.375]], "relaxed_in": "r²SCAN", "starting_structure": "a calculated one from the Alexandria database"}, "ground_state": {"method": "r²SCAN", "program": "our DFT code", "energy_above_hull_meV_per_atom": 3, "magnetic_order": "none"}, "notes_on_the_results": {"notes": ["Charges from +1 to −3 were calculated, in a supercell of 48 atoms whose images lie 10.2 Å apart. There, at one mean-value k-point, away from Γ, VASP relaxed 21 defect structures with PBEsol, and then, with r²SCAN, the best at each charge that the defect held. A relaxation stops, often at its first step in the second functional, once it is predicted to gain under 4 meV more in the first or 8 meV in the second, and that gain is counted. One that runs out of steps may have up to 50 meV left. The size correction (after Kumagai and Oba) uses a static permittivity of 10.9. Of two sites it is on the one that is lowest at a charge of +1, by 0.01 eV in PBEsol. Its other charges were started only there, and on another site its levels may differ.", "VASP then ran HSE06 on three of the defect's structures and on the perfect cell, with the atoms held. Those are the states that were stable in r²SCAN or might become so, and the hybrid hasn't tested any other charge. The valence-band top is the perfect cell's highest level, moved by r²SCAN's step from its k-point to the true top, and the gap of 2.3 eV is HSE06's by our DFT code.", "As the Fermi level rises through the gap, the defect's charge goes from +1 to 0. (+1/0) is shallow: no deeper state of its electron was found, and a hydrogen-like model with a calculated band mass of 0.39 free-electron masses binds it by roughly 0.044 eV. No negative state was found to be stable in the gap (though the crossing (+1/−1) lies only 0.13 eV inside the conduction band).", "Counting from the valence-band top, the study from r²SCAN's energies, in the same gap, has (+1/0) shallow, about 0.044 eV from the conduction-band bottom by a hydrogen-like model.", "At a charge of +1, it has 4 P at 2.28 Å, where Ga had 4 P at 2.36 Å."]}, "run_times": {"this_property": ["Our DFT code, r²SCAN single point (8 atoms, 75 k-points): 3 s on 4 vCPUs (AMD EPYC 9R45).", "Our DFT code, HSE06 single point with band energies (8 atoms, 75 k-points, bands at 3 k-points): 34 s on 16 vCPUs (AMD EPYC).", "Our DFT code, r²SCAN single point with band energies (8 atoms, 147 k-points, bands at 4 k-points): 13 s on 4 vCPUs (Intel Xeon Platinum 8259CL).", "Our DFT code, r²SCAN DFPT Γ-point phonons, permittivity and Born charges with their ground state (8 atoms, 5×5×5 k-mesh, further k-points of its own for the field's response): 97 s on 4 vCPUs (Intel Xeon Platinum 8259CL).", "pydefect, finite-size charge corrections, 24 runs: 2 to 3 s each on 4 vCPUs (AMD EPYC), summing to 52 s.", "Its runs, timed or not, include those on the perfect crystal, and the semilocal search for the defect's structures."]}}